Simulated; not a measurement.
{"formula": "YbNiO3", "space_group": "P2_1/c", "property": "a calculation that gave no result", "of": {"calculation": "a fit to the energies of spin orders", "settings": {"transition": "Curie"}}, "method": {"name": "a fit to the energies of spin orders, for the crystal as relaxed in r²SCAN+U (U = 2.4 eV on Ni)", "program": "The DFT code for the ground state"}, "notes": ["The remaining notes are on the crystal's structure and ground state.", "r²SCAN binds trivalent Yb too weakly, by about 0.6 eV for each Yb atom beyond its usual error, and divalent YbCl₂ by 0.4, in our tests against measurement. It also puts Yb's filled 4f levels too high, which narrows the gap of a compound of divalent Yb or closes it.", "Beside the open 4f shell of trivalent Ce, Eu or Yb, the gap in r²SCAN+U usually opens at the 4f levels, and was 4 to 8 times too narrow in our tests on five oxides.", "r²SCAN+U can choose the wrong magnetic order, or give one to a crystal that really has none."], "structure": {"cell": {"a": 5.139, "b": 5.475, "c": 8.975, "beta": 124.86}, "sites": [["Yb", "4e", 0.2269, 0.0751, 0.7491], ["Ni", "2a", 0, 0, 0], ["Ni", "2d", 0.5, 0, 0.5], ["O", "4e", 0.1451, 0.1899, 0.4459], ["O", "4e", 0.2572, 0.7035, 0.4429], ["O", "4e", 0.3666, 0.0355, 0.2561]], "relaxed_in": "r²SCAN+U (U = 2.4 eV on Ni)", "starting_structure": "a measured one from the Crystallography Open Database"}, "ground_state": {"method": "r²SCAN+U", "program": "dft", "energy_above_hull_meV_per_atom": 5, "magnetic_order": "ferrimagnetic"}, "notes_on_the_results": {"notes": ["The calculation in r²SCAN+U (U = 2.4 eV on Ni) gave no ordering temperature. The couplings were to be fitted to the energies of collinear orders. 12 runs were made, in cells of up to 40 atoms, of which 9 are left out, for moments that changed their sizes or directions. The k-meshes have 48 to 96 points. That leaves too few to fix the couplings, so there are no values. Spins that turn over or change size with their order don't follow a Heisenberg model."]}, "run_times": {"this_calculation": ["r²SCAN+U single point, 12 runs (spin-polarised): from 1.9 min (20 atoms, 96 k-points) to 49 min (40 atoms, 48 k-points) on 16 vCPUs, summing to 2.5 h.", "r²SCAN+U single point, with its SCF unconverged, 5 runs (spin-polarised): from 2.2 min (20 atoms, 96 k-points) to 4.2 min (40 atoms, 48 k-points) on 16 vCPUs (AMD EPYC), summing to 16 min.", "Together these used 45 vCPU-hours."]}}